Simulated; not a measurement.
{"formula": "AgGaAl4", "space_group": "P2_1/m", "property": "electric field gradients and quadrupole couplings", "method": {"name": "r²SCAN", "program": "dft", "known_error": "In our tests on 74 crystals, 83 quadrupole couplings of various elements lay typically 10% from the measured ones, and within 25% four times in five, though small ones can be far off."}, "caution": "Some of these results are doubtful; see the notes after them.", "values": {"sites": null}, "structure": {"cell": {"a": 4.889, "b": 5.742, "c": 6.995, "beta": 91.13}, "sites": [["Ag", "2a", 0, 0, 0], ["Ga", "2e", 0.1733, 0.25, 0.6561], ["Al", "2e", 0.499, 0.25, -0.0001], ["Al", "2e", 0.8251, 0.25, 0.3361], ["Al", "4f", 0.3312, 0.5002, 0.3322]], "relaxed_in": "r²SCAN", "starting_structure": "a calculated one from the Alexandria database"}, "ground_state": {"method": "r²SCAN", "program": "dft", "energy_above_hull_meV_per_atom": 64, "magnetic_order": "none"}, "notes_on_the_results": {"notes": ["The gradients are for atoms at rest. Vzz is the tensor's principal value of largest size, in 10²¹ V/m², and η its asymmetry. C_Q is the size of eQVzz/h, for ²⁷Al, which has spin 5/2 and Q = +146.6 mb (Stone, IAEA, INDC(NDS)-0833, 2021). A site's number counts its element's sites in the structure's order. None is given as a value, since a gradient at Al didn't settle.", "The gradient at Al1 didn't settle, since its Vzz of about −0.19 changes by 0.07 on a coarser mesh of k-points.", "At Al2, Vzz = −0.87 along a and η = 0.69, so ²⁷Al has C_Q = 3.08 MHz and its highest NQR line at 0.856 MHz. A coarser mesh of k-points changes it by 9%.", "At Al3, Vzz = −0.24 at 46° to its shortest bond (to Ag) and η = 0.80, so ²⁷Al has C_Q = 0.838 MHz and its highest NQR line at 0.229 MHz. A coarser mesh of k-points changes it by 19%.", "By Löwdin's projections, Al2's p orbital along the axis of Vzz holds 0.72 electrons, and the two across it 0.69 each on average; Al3's p orbital along the axis of Vzz holds 0.69 electrons, and the two across it 0.67 each on average. These counts move charge from anions to cations, so they compare only between sites with like neighbours, and to about 0.03 electron. In our tests an imbalance of under 0.2 electron followed the gradient poorly.", "Vzz at other sites: Ag −1.73 (with η = 0.92, so of unsure sign), Ga +1.57.", "At another element's site that isn't called unsure, a coarser mesh of k-points may change the gradient by up to a quarter, or by 0.04 × 10²¹ V/m² where it is small."]}, "run_times": {"this_property": ["r²SCAN single point with electric field gradients, 2 runs (12 atoms): 8 s (420 k-points) and 16 s (936 k-points) on 16 vCPUs (AMD EPYC).", "r²SCAN single point (12 atoms, 420 k-points): 12 s on 16 vCPUs (AMD EPYC).", "Together these used 9.6 vCPU-minutes."]}}